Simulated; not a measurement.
{"formula": "Nd2Zn5Sn", "space_group": "Cmcm", "property": "relaxed structure and formation energy", "method": {"name": "r²SCAN", "program": "our DFT code", "known_error": "On compounds of trivalent lanthanides with 4f in the core in our tests, it missed measured volumes by 1.5% and five formation enthalpies by 0.1 eV per atom on average. Its competing phases and elements may have used one too. Put on one zero, their energies agreed within 0.13 meV per atom in nine of ten, but about one magnetic run in fifty ended in another state."}, "notes": ["A learned potential took the relaxation's first steps, and DFT finished it. No distortion of lower symmetry was looked for, except any that an order of spins or orbitals brings, so the crystal may be unstable against one.", "The values with spin–orbit coupling rest on a further run, with no atom moved. All the others leave it out. The coupling's change in the states at the Fermi level is from a coarse mesh of k-points, which in our tests left it up to 0.06 per eV per atom off.", "The hull is built from a list of measured and predicted phases of these elements, in the same method. Most of those were relaxed by a learned potential and then loosely by DFT, which in a few left the potential's cell as it was.", "The states at the Fermi level are averaged over about 0.1 eV.", "A label such as Nd1 counts that element's sites, in the structure's order.", "The formation energy is relative to double hcp Nd, hcp Zn and grey Sn.", "Our list of phases has no other structure of this formula, so none was compared.", "Nd is calculated as trivalent, with its 4f electrons held in the core, so their moment and levels are left out. Its PAW file is pslibrary's, regenerated with an added f projector that was set by agreement with VASP.", "Holding 4f in the core leaves false steps in formation energy from one lanthanide to the next. The energy above the hull mostly cancels these steps. r²SCAN puts grey tin, the reference for Sn, about 0.1 eV per atom too far below white tin, the metal (against the real difference in Mehl et al., arXiv:2010.07168). So a metal's formation energy can be about 0.1 eV too high for each Sn atom, as our fit to measured intermetallics also finds, with a wide scatter. That changes its energy above the hull only where elemental Sn is a competing phase. A frozen 4f shell overstates the lanthanides' contraction. In our r²SCAN tests against measured cells, insulators' volumes were typically 2% too large with Pr or Nd and 1 to 2% too small with Dy to Tm, against 0.5% too large with Y, La or Lu.", "Its values with spin–orbit coupling are our DFT code's without it, plus the changes that VASP finds in r²SCAN, since our DFT code can't add it with our PAW files that hold 4f electrons in the core."], "structure": {"cell": {"a": 4.43, "b": 16.484, "c": 9.015}, "sites": [["Nd", "4a", 0, 0, 0], ["Nd", "4c", 0, 0.2053, 0.25], ["Zn", "4c", 0, 0.3943, 0.25], ["Zn", "8f", 0, 0.1855, 0.6092], ["Zn", "8f", 0, 0.3433, 0.5154], ["Sn", "4c", 0, 0.5549, 0.25]], "relaxed_in": "r²SCAN", "before_relaxation": {"source": "a measured one from the Crystallography Open Database", "space_group": "Cmcm", "cell": {"a": 4.449, "b": 16.51, "c": 9.066}, "sites": [["Nd", "4a", 0, 0, 0], ["Nd", "4c", 0, 0.204, 0.25], ["Zn", "4c", 0, 0.3949, 0.25], ["Zn", "8f", 0, 0.1859, 0.6085], ["Zn", "8f", 0, 0.3444, 0.5174], ["Sn", "4c", 0, 0.5547, 0.25]]}}, "values": {"formation_energy_eV_per_atom": -0.517, "energy_above_hull_meV_per_atom": 0, "band_gap_eV": 0.0, "states_at_fermi_level_per_eV_per_atom": 0.4, "unenhanced_sommerfeld_coefficient_mJ_per_K2_per_mol_of_atoms": 0.94, "density_g_per_cm3": 7.41, "volume_Å3_per_atom": 20.57, "magnetic_order_without_4f_moments": "none", "formation_energy_with_spin_orbit_eV_per_atom": -0.515, "band_gap_with_spin_orbit_eV": 0.0, "states_at_fermi_level_with_spin_orbit_per_eV_per_atom": 0.4, "dimensions_of_bonding": 3, "is_polar": false, "nearest_neighbours_Å": {"Zn–Zn": 2.53, "Zn–Sn": 2.65, "Nd–Zn": 3.12}, "neighbours": {"Nd1": "10 Zn (2 at 3.21, 4 at 3.40 and 4 at 3.61 Å) and 4 Sn at 3.29 Å", "Nd2": "13 Zn at 3.12 to 3.30 Å and 2 Sn at 3.32 Å", "Zn1": "6 Zn (2 at 2.54 and 4 at 2.87 Å), 1 Sn at 2.65 Å and 5 Nd (1 at 3.12 and 4 at 3.61 Å)", "Zn2": "6 Zn at 2.53 to 2.87 Å and 4 Nd (2 at 3.12, 1 at 3.21 and 1 at 3.25 Å)", "Zn3": "4 Zn (2 at 2.53, 1 at 2.54 and 1 at 2.74 Å), 1 Sn at 2.70 Å and 5 Nd (2 at 3.17, 1 at 3.30 and 2 at 3.40 Å)", "Sn": "3 Zn (1 at 2.65 and 2 at 2.70 Å) and 6 Nd (4 at 3.29 and 2 at 3.32 Å)"}, "lowest_mixture_of_other_formulas": [{"formula": "NdZn4", "space_group": "Cmcm", "share_of_atoms": 0.625, "formation_energy_eV_per_atom": -0.375, "structure_is_by_analogy": true}, {"formula": "NdZnSn", "space_group": "P6_3/mmc", "share_of_atoms": 0.375, "formation_energy_eV_per_atom": -0.741, "structure_is_from": "the Materials Project"}], "energy_above_that_mixture_meV_per_atom": -4}, "measured": ["Measured at 200 K: a = 4.449 Å, b = 16.510 Å and c = 9.066 Å (Suen and Bobev, Inorganic Chemistry, 2013; COD 4335665). The relaxed volume is 1.1% smaller. In the measured cell, the relaxed fractional coordinates put every atom within 0.03 Å of its measured place.", "Measured: volume 20.81 Å³/atom (200 K, diffraction)."], "notes_on_the_results": {"notes": ["The relaxed crystal is itself among the listed phases, one from the Materials Project, and the Materials Project or the COD lists a sample in its space group.", "No lower state came from starting with parallel or opposed spins."]}, "run_times": {"relaxation_and_ground_state": ["The learned potential PET-OMat, first guess at the structure, which DFT may not use (16 atoms): 14 s on 4 vCPUs (AMD EPYC).", "Our DFT code, r²SCAN single point, 3 runs (16 atoms): from 18 s (120 k-points, light settings) to 27 s (45 k-points, spin-polarised) on 4 vCPUs (AMD EPYC), summing to 66 s.", "Our DFT code, r²SCAN single point, 9 runs: from 12 s (16 atoms, 120 k-points, spin-polarised, light settings) to 33 s (32 atoms, 72 k-points, spin-polarised, light settings) on 16 vCPUs (AMD EPYC), summing to 2.8 min.", "Our DFT code, r²SCAN relaxation (16 atoms, 108 k-points, 5 steps): 18 s on 16 vCPUs (AMD EPYC).", "Our DFT code, r²SCAN single point with band energies (16 atoms, 160 k-points, bands at 142 k-points): 23 s on 16 vCPUs (AMD EPYC)."]}}